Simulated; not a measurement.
{"formula": "RbTlSbF5", "space_group": "Cmcm", "property": "refractive index and optical absorption", "method": {"name": "r²SCAN by independent particles, moved to HSE06's gap, without excitons, local fields, phonons or spin–orbit coupling", "program": "dft", "known_error": "In our tests on 54 crystals with direct gaps over 1.2 eV, it missed the refractive index measured below the gap by 3% on average, while Abbe numbers were about a quarter too high, and absorption near the edge was often only half the measured."}, "notes": ["If p, d or f levels of Tl and Sb form a band edge, spin–orbit coupling mixes them, which can shrink the spread between polarisations.", "The onsets share the error of HSE06's gap. In our tests on ten halides of Tl or Pb, HSE06 without spin–orbit coupling missed the measured gap by 0.3 eV on average, either way.", "In our tests on five halides of Tl or Pb, HSE06's gap with the coupling was 0.4 to 1.0 eV narrower than the measured one.", "The remaining notes are on the crystal's structure and ground state.", "Without spin–orbit coupling, the gap in r²SCAN of a halide of Tl or Pb is typically about 10% too narrow.", "With spin–orbit coupling a gap in r²SCAN is usually too narrow, so it needn't be nearer the real one than the gap without."], "caution": "Some of these results are doubtful; see the notes after them.", "values": {"refractive_index_at_long_wavelengths": 1.68, "electronic_permittivity": 2.83, "refractive_index_at_589_nm": 1.71, "refractive_index_at_589_nm_by_polarisation": {"along a": 1.73, "along b": 1.69, "along c": 1.72}, "birefringence_at_long_wavelengths": 0.039, "birefringence_at_589_nm": 0.039, "abbe_number": 35, "onset_of_direct_absorption_at_1_per_μm_eV": 5.4, "onset_above_band_gap_eV": 0.01, "onset_of_direct_absorption_at_10_per_μm_eV": 5.76, "direct_absorption_at_589_nm_per_μm": 0, "efficiency_of_an_ideal_solar_cell_0.5_μm_thick_by_direct_absorption_percent": 0.0}, "structure": {"cell": {"a": 6.347, "b": 13.572, "c": 6.943}, "sites": [["Rb", "4c", 0, 0.0594, 0.25], ["Tl", "4c", 0, 0.7454, 0.25], ["Sb", "4c", 0, 0.4116, 0.25], ["F", "4c", 0, 0.2672, 0.25], ["F", "16h", 0.2368, 0.3833, 0.048]], "relaxed_in": "r²SCAN", "starting_structure": "a calculated one, made by putting other elements into a structure from the Materials Project or the Crystallography Open Database and relaxing it with the learned potential PET-OMat"}, "ground_state": {"method": "r²SCAN", "program": "dft", "energy_above_hull_meV_per_atom": 20, "magnetic_order": "none"}, "notes_on_the_results": {"notes": ["Every transition is moved up by 0.76 eV, which makes the least direct gap 5.40 eV, as in HSE06. That is also its band gap.", "The transition across r²SCAN's least direct gap, at Γ, is allowed: its Kane energy 2|p|²/m is 2.38 eV, as a mean over polarisations (0.00 along a, 7.1 along b and 0.00 along c).", "Some polarisation reaches 1 per μm at 5.40 eV, and at 5.86 eV all of them do, a spread of 0.46 eV. By axis, it is first reached at 5.86 eV along a, 5.40 eV along b and 5.61 eV along c.", "Up to 12 eV, the mean ε₂, smoothed by 0.1 eV, has 5 peaks, of which the lowest in energy and the most prominent are 2.8 at 6.2 eV, 3.5 at 7.3 eV, 3.5 at 9.1 eV and 2.0 at 10.6 eV.", "Spin–orbit coupling, which is left out, narrows the least direct gap by 0.18 eV, and may move the onsets by as much.", "The remaining notes are on the crystal's structure and ground state.", "The crystal lies 20 meV per atom above another structure of this formula, one from our own calculations in space group Cmcm too but with its atoms arranged differently."]}, "run_times": {"this_property": ["HSE06 single point with band energies (16 atoms, 3×3×3 k-mesh, bands at 6 k-points): 8 s on 16 vCPUs (AMD EPYC).", "r²SCAN single point with independent-particle optics (16 atoms, 48 k-points, 131 bands, k·p interpolation between the k-points): 43 s on 4 vCPUs (Intel Xeon).", "r²SCAN single point with independent-particle optics (16 atoms, 48 k-points, 1 k-point for the optics, 36 empty bands): 23 s on 4 vCPUs (Intel Xeon).", "Together these used 6.5 vCPU-minutes."]}}